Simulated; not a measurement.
{"formula": "Rb2PaI4Cl2", "space_group": "C2/m", "property": "magnetic ordering temperature, exchange couplings and magnons", "method": {"name": "r²SCAN+rVV10 fit to collinear orders' energies, with a classical Monte Carlo", "program": "The DFT code and UppASD 6.0.2", "known_error": "Our tests had too few crystals with such spins to give its error."}, "notes": ["These values belong to the calculated collinear order, which may well not be the real one, and another order would have others.", "The couplings are from the energies of collinear orders, with the relaxed crystal held. 12 runs were made, in cells of up to 36 atoms. The k-meshes have 12 to 18 points.", "The Curie–Weiss temperature is much rougher than an ordering temperature, and can have the wrong sign where couplings compete.", "With the same couplings, quantum spins S would have mean-field and Curie–Weiss temperatures (S + 1)/S times as large as these classical ones.", "The remaining notes are on the crystal's structure and ground state.", "Few compounds of Pa have been made, so a missing competing phase is likelier than usual.", "A partly filled 5f shell has several states in r²SCAN, and a calculation can end in one that is up to 0.1 eV per atom above the lowest, with another gap and another ranking of the magnetic orders.", "r²SCAN puts the filled 5f levels of protactinium too high and the empty ones too low, so the real gap may be much wider than r²SCAN's, as it was by 1.5 to 2 eV in our tests of three dioxides.", "With spin–orbit coupling a gap in r²SCAN+rVV10 is usually too narrow, so it needn't be nearer the real one than the gap without.", "r²SCAN+rVV10 can choose the wrong magnetic order, or give one to a crystal that really has none."], "caution": "Some of these results are doubtful; see the notes after them.", "values": {"curie_temperature_K": null}, "structure": {"cell": {"a": 13.148, "b": 8.389, "c": 6.529, "beta": 98.53}, "sites": [["Rb", "4i", 0.3424, 0, 0.7094], ["Pa", "2a", 0, 0, 0], ["I", "8j", 0.1068, 0.26, 0.7851], ["Cl", "4i", 0.1526, 0, 0.3025]], "relaxed_in": "r²SCAN+rVV10", "starting_structure": "a calculated one from the Alexandria database"}, "ground_state": {"method": "r²SCAN+rVV10", "program": "dft", "energy_above_hull_meV_per_atom": 10, "magnetic_order": "ferromagnetic", "kind_of_order_is_decided_in_this_method": false}, "notes_on_the_results": {"notes": ["Because of the f moments of Pa, none of the figures below is given as a value.", "They are fitted to E = −Σ J e·e over pairs of unit vectors, so a positive J favours parallel spins. There are 3 couplings, out to 8.4 Å, which take in those of longer bonds. The fit misses the energies by 0.00 meV per spin, where those energies span 0.27 meV per spin. The spins are Pa 1.0 μB, by the orders' net moments. Spin–orbit coupling is left out, and the functional describes the f moments of Pa badly, so what follows may be far from the truth. One of the orders lies 0.27 meV per spin below the calculated order.", "The chief couplings in meV, each with the first atom's number of such neighbours: Pa–Pa −0.01 (2 at 6.53 Å), −0.03 (4 at 7.80 Å), −0.10 (2 at 8.39 Å).", "All of one atom's couplings add up to: Pa −0.33 meV.", "Cooled in UppASD, the model ends in a spiral with a period of about 9.9 Å, 0.28 meV per spin below this order. In that state the Pa–Pa pairs at 7.80 Å that are parallel in this order have a mean cosine of −0.14, and the Pa–Pa pairs at 8.39 Å that are parallel in this order have a mean cosine of −0.96.", "In a classical Monte Carlo (UppASD) the cooled state orders at 0.33 K, against 0.85 K in mean field. That state isn't the collinear order that was calculated. The order's stiffness depends on distant couplings, which stand in for all longer ones, so the Monte Carlo's figure is rough. The Curie–Weiss temperature is −1.3 K for these classical spins.", "The remaining notes are on the crystal's structure and ground state.", "The ground state's moments on protactinium are the spins alone, without the orbital moments that spin–orbit coupling brings. The real moments on protactinium, and their order, may be quite different, or they may vanish.", "The magnetic order is undecided, since the lowest states are too close to rank with confidence.", "The gap depends on the order: in r²SCAN+rVV10 and on the same k-points, another state, with opposed spins and no net moment, has a gap that is 0.06 eV wider."]}, "run_times": {"this_property": ["r²SCAN+rVV10 single point, 12 runs (spin-polarised): from 12 s (18 atoms, 18 k-points) to 53 s (36 atoms, 12 k-points) on 16 vCPUs (Intel Xeon), summing to 3.9 min.", "UppASD, classical Heisenberg Monte Carlo temperature scan with the model's ground state (1 spin and 4 couplings per cell, supercells of some thousands of spins): 23 s on 16 vCPUs (AMD EPYC).", "Together these used 68 vCPU-minutes."]}}